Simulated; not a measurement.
{"material": "amorphous Ti₃₉Zr₃₂W₂₉", "nominal_atomic_percent": {"Ti": 39.0, "W": 29.0, "Zr": 32.0}, "how_its_cells_were_made": "The learned potential PET-MAD-S 1.6 cooled 6 melts of about 100 atoms (starting temperature 2100 to 2500 K) at 17 to 50 K/ps, with its pressure corrected to DFT's, to 45% of their starting temperature, and then to 300 K in a few ps. VASP, in r²SCAN at one k-point, without spin, then relaxed each glass's atoms and volume at 0 K. So fast a quench leaves more disorder than a real glass has, and the composition may really crystallise or unmix.", "cell": "Number 4 of 6. One cell's values scatter about the glass's.", "atoms_in_the_cell": {"Ti": 39, "W": 29, "Zr": 32}, "structure": {"method": "A learned potential's quench, relaxed in r²SCAN by VASP.", "cubic_cell_side_angstrom": 12.342, "positions_angstrom": {"Ti": [[5.92, 4.97, 4.33], [1.25, 8.79, 8.66], [8.42, 1.71, 10.18], [1.49, 10.83, 2.89], [11.22, 3.23, 5.92], [8.77, 1.24, 5.45], [1.16, 8.09, 11.49], [8.71, 9.33, 3.31], [11.79, 4.54, 8.35], [10.9, 5.38, 3.95], [10.69, 0.26, 11.24], [2.57, 8.52, 1.66], [1.65, 3.76, 1.69], [7.04, 1.39, 7.97], [6.85, 3.24, 12.15], [0.78, 6.35, 1.57], [3.88, 8.61, 7.95], [2.79, 10.4, 9.98], [11.59, 2.24, 9.42], [2.16, 2.75, 9.5], [5.27, 1.02, 0.7], [9.17, 3.37, 7.73], [4.43, 4.67, 10.72], [0.64, 7.86, 3.82], [11.35, 10.23, 3.43], [5.16, 2.04, 10.01], [5.05, 0.47, 3.48], [0.46, 2.09, 11.92], [7.34, 5.34, 6.67], [5.34, 10.05, 5.99], [0.87, 2.15, 3.88], [11.56, 0.38, 4.69], [6.38, 2.72, 5.64], [6.33, 9.23, 11.08], [8.27, 6.56, 4.13], [0.58, 12.05, 9.24], [8.83, 6.27, 8.77], [11.45, 9.79, 10.42], [7.08, 8.71, 8.35]], "W": [[9.77, 2.43, 0.59], [11.46, 4.2, 1.29], [5.54, 7.26, 6.01], [3.2, 2.85, 12.02], [8.9, 8.28, 10.44], [10.54, 8.11, 5.02], [8.19, 0.57, 0.17], [3.16, 0.53, 10.79], [7.91, 8.58, 5.86], [10.4, 2.67, 3.31], [7.05, 3.96, 9.44], [8.68, 3.96, 4.84], [7.12, 11.21, 4.45], [4.08, 10.36, 2.99], [10.61, 7.51, 2.41], [7.78, 11.14, 7.1], [5.91, 5.66, 1.58], [9.98, 5.9, 6.49], [1.8, 3.94, 7.22], [3.65, 1.3, 7.74], [6.23, 12.2, 11.15], [3.14, 6.22, 6.32], [2.34, 5.91, 8.79], [5.48, 0.36, 6.15], [9.74, 10.82, 5.43], [5.12, 8.12, 0.88], [3.43, 5.74, 0.51], [2.82, 11.14, 7.55], [0.0, 9.11, 1.23]], "Zr": [[5.39, 11.28, 8.82], [5.95, 8.3, 3.53], [7.93, 7.79, 1.05], [9.77, 10.08, 0.45], [0.83, 1.35, 6.92], [0.37, 6.82, 6.57], [5.4, 6.43, 8.68], [1.18, 4.77, 4.51], [3.49, 6.31, 3.31], [11.73, 6.98, 9.41], [3.52, 2.83, 5.03], [10.11, 9.05, 7.84], [7.32, 2.27, 2.8], [10.28, 0.19, 7.81], [6.92, 6.21, 11.26], [3.78, 7.66, 10.78], [6.72, 10.71, 1.54], [4.01, 10.68, 0.19], [0.21, 10.3, 6.27], [11.85, 0.58, 1.74], [2.87, 8.92, 5.19], [8.57, 11.0, 9.93], [10.69, 6.94, 12.09], [0.98, 11.32, 12.06], [2.63, 0.9, 1.7], [2.68, 12.15, 5.08], [9.73, 4.3, 10.82], [9.22, 12.24, 2.8], [8.73, 4.9, 1.74], [0.95, 4.89, 11.26], [4.56, 3.35, 2.16], [4.6, 3.93, 7.65]]}}, "density": {"method": "The volume that VASP's r²SCAN gave after the learned potential's quench.", "known_error": "Against 31 measured amorphous metals it was 3% high on average, and its root-mean-square error in a change was 9%.", "g_per_cm3": 8.94}, "resistivity": {"method": "Calculated by the Kubo–Greenwood formula, in r²SCAN without spin, by our plane-wave PAW DFT code, at 500 eV on a shifted 3×3×3 mesh. The formula's delta function is broadened to a half-width of 0.1 eV at 1/e of its height. The conductivity is averaged over the axes. The structure is VASP's relaxed one, with no thermal motion, so the temperature enters only by the Fermi function. Spin–orbit coupling, localisation beyond the cell, and a real sample's impurities, voids and surfaces are left out.", "known_error": "It narrowly missed our bar on 93 measured amorphous metals with under 40% of Mn, Fe and Co. It was about 10% low on average, and the root-mean-square error of the logarithm was 26% (32% among films), against 53% for one constant. By a split made afterwards, the 71 that are based on transition metals give 21% against 28%, with 83% of clearly different pairs in the right order, where our bar is 85%. All ten that measure over 300 µΩ cm came out at 0.4 to 0.7 of that. Only one of the 93 held nitrogen, and none was a boride or phosphide of an early transition metal.", "at_300_k_microohm_cm": 142.0, "at_other_broadenings_microohm_cm": {"0.05 eV": 144.0, "0.2 eV": 141.0, "0.4 eV": 140.0}, "notes_on_the_results": {"cautions": ["Among the checked alloys that were calculated at 100 to 200 µΩ cm, one constant did as well as this method (22%), so a small difference from another such alloy may not be real."]}}, "density_of_states": {"method": "Our sums over the same levels, in r²SCAN without spin, by our plane-wave PAW DFT code, each broadened by exp(−x²/s²) with s = 0.15 eV, and counting both spins.", "known_error": "It wasn't checked against measurements. A measured Sommerfeld coefficient is larger than the bare one, by the electrons' coupling to vibrations and spins.", "at_the_fermi_level_per_ev_and_atom": 1.1}, "run_times": ["r²SCAN ground state and Kubo–Greenwood sums in our DFT code (100 atoms): 352 s on 16 vCPUs (AMD EPYC)."]}